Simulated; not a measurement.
{"formula": "RhGeS3", "space_group": "C2/m", "property": "relaxed structure and formation energy", "method": {"name": "r²SCAN+rVV10", "program": "dft", "known_error": "On layered crystals in our tests, it missed measured formation enthalpies by 0.08 eV per atom and volumes by 1.9% on average. Its competing phases and elements may have used any of our builds. Put on one zero, their energies agreed within 0.13 meV per atom in nine of ten, but about one magnetic run in fifty ended in another state."}, "notes": ["A learned potential took the relaxation's first steps, and DFT finished it. No distortion of lower symmetry was looked for, except any that an order of spins or orbitals brings, so the crystal may be unstable against one.", "The hull is built from a list of measured and predicted phases of these elements, in the same method. Most of those were relaxed by a learned potential and then loosely by DFT, which in a few left the potential's cell as it was.", "In our tests the cohesive energies of 22 transition metals missed by 0.4 eV per atom on average, and a compound carries its elements' errors in proportion.", "A label such as S1 counts that element's sites, in the structure's order.", "The formation energy is relative to fcc Rh, diamond Ge and orthorhombic S₈.", "Our list of phases has no other structure of this formula, so none was compared."], "caution": "Some of these results are doubtful; see the notes after them.", "values": {"formation_energy_eV_per_atom": -0.433, "energy_above_hull_meV_per_atom": 100, "cohesive_energy_eV_per_atom": 4.26, "band_gap_eV": 0.44, "gap_is_direct": false, "least_direct_gap_eV": 0.57, "density_g_per_cm3": 4.51, "volume_Å3_per_atom": 20.03, "magnetic_order": "none", "dimensions_of_bonding": 2, "is_polar": false, "nearest_neighbours_Å": {"Ge–S": 2.21, "Rh–S": 2.34}, "neighbours": {"Rh": "5 S (2 at 2.34, 2 at 2.36 and 1 at 2.53 Å) and 1 Rh at 2.92 Å", "Ge": "4 S (1 at 2.21, 2 at 2.23 and 1 at 2.24 Å) [GeS₄ tetrahedron, angles 101 to 115°]", "S1": "2 Ge at 2.23 Å (103° apart)", "S2": "1 Ge at 2.24 Å and 3 Rh (2 at 2.34 and 1 at 2.53 Å)", "S3": "1 Ge at 2.21 Å and 2 Rh at 2.36 Å"}, "shortest_distances_of_other_pairs_Å": {"Ge–Ge": 3.49, "Rh–Ge": 3.7}, "lowest_mixture_of_other_formulas": [{"formula": "GeS2", "space_group": "I-42d", "share_of_atoms": 0.45, "formation_energy_eV_per_atom": -0.399, "structure_is_from": "the Materials Project"}, {"formula": "Rh2S3", "space_group": "Pbcn", "share_of_atoms": 0.417, "formation_energy_eV_per_atom": -0.647, "structure_is_from": "the Materials Project"}, {"formula": "Rh2Ge3S3", "space_group": "R-3", "share_of_atoms": 0.133, "formation_energy_eV_per_atom": -0.626, "structure_is_from": "the Materials Project"}], "energy_above_that_mixture_meV_per_atom": 100}, "structure": {"cell": {"a": 11.895, "b": 3.491, "c": 9.657, "beta": 92.79}, "sites": [["Rh", "4i", 0.1132, 0, 0.4483], ["Ge", "4i", 0.4101, 0, 0.2085], ["S", "4i", 0.1407, 0, 0.9246], ["S", "4i", 0.3221, 0, 0.408], ["S", "4i", 0.4121, 0, 0.7151]], "relaxed_in": "r²SCAN+rVV10", "before_relaxation": {"source": "a calculated one from the Alexandria database", "space_group": "C2/m", "cell": {"a": 12.112, "b": 3.532, "c": 10.538, "beta": 93.84}, "sites": [["Rh", "4i", 0.1133, 0, 0.4522], ["Ge", "4i", 0.4063, 0, 0.2312], ["S", "4i", 0.141, 0, 0.8946], ["S", "4i", 0.3195, 0, 0.4157], ["S", "4i", 0.4162, 0, 0.6956]]}}, "notes_on_the_results": {"notes": ["With a gap as narrow as this crystal's, r²SCAN+rVV10 can put the wrong valley lowest, as it does in Ge.", "Through its 5 S, Rh shares edges with 4 Rh, and corners with 5 Ge. Through its 4 S, Ge shares corners with 5 Rh and 2 Ge (Ge–S–Ge 103°).", "The strongest bonds, judged by their lengths, form layers, and the shortest contact between those is S–S at 3.40 Å.", "No moments survive from a start with parallel spins.", "The band gap is indirect, from the zone-boundary point k = (0, 0, 0.5) to Γ. The least direct gap lies at the zone-boundary point k = (0, 0, 0.5). Here k is in the reciprocal axes of the conventional cell.", "In r²SCAN+rVV10, a gap as narrow as this crystal's is often half the real one, or less."]}, "run_times": {"relaxation_and_ground_state": ["The learned potential PET-MAD, first guess at the structure, which DFT may not use (10 atoms): 12 s on 4 vCPUs (Intel Xeon).", "r²SCAN+rVV10 single point, 2 runs (10 atoms): 7 s (60 k-points, spin-polarised) and 7 s (192 k-points) on 4 vCPUs (AMD EPYC).", "r²SCAN+rVV10 relaxation, 3 runs (10 atoms): from 6 s (96 k-points, 2 steps) to 28 s (96 k-points, 10 steps) on 16 vCPUs, summing to 43 s.", "r²SCAN+rVV10 single point with band energies (10 atoms, 108 k-points, bands at 194 k-points): 10 s on 16 vCPUs (AMD EPYC).", "r²SCAN+rVV10 single point with band energies (10 atoms, 108 k-points, bands at 10 k-points): 6 s on 4 vCPUs (AMD EPYC).", "Together these used 16 vCPU-minutes."]}}